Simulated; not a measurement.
{"formula": "Nb2PtAu", "space_group": "Cmmm", "property": "plasma frequency and Fermi velocity", "method": {"name": "r²SCAN", "program": "The DFT code and BoltzTraP2 26.3.1", "known_error": "In our tests on 28 metals, its plasma frequencies missed the measured ones by 13% in the median and were mostly too high, most of all in the magnets Fe and FeSn, at 1.7 and 2.6 times the measured."}, "notes": ["BoltzTraP2 interpolated the bands from 1233 irreducible k-points. The sums over the Fermi surface are at 300 K, without spin–orbit coupling. The plasma frequency is Drude's, unscreened. All electrons are taken to have one mean free path λ, which isn't calculated. Correlations that make electrons heavier are left out."], "structure": {"cell": {"a": 5.648, "b": 8.357, "c": 2.832}, "sites": [["Nb", "4e", 0.25, 0.25, 0], ["Pt", "2c", 0.5, 0, 0.5], ["Au", "2d", 0, 0, 0.5]], "relaxed_in": "r²SCAN", "starting_structure": "a calculated one from the Alexandria database"}, "values": {"plasma_frequency_eV": 5.92, "rms_fermi_velocity_1e5_m_per_s": 6.35, "resistivity_times_mean_free_path_1e-16_ohm_m2": 9.49, "lowest_plasma_frequency_eV": 5.47, "highest_plasma_frequency_eV": 6.15, "resistivity_times_mean_free_path_along_best_axis_1e-16_ohm_m2": 8.32, "resistivity_times_mean_free_path_along_worst_axis_1e-16_ohm_m2": 12.4}, "ground_state": {"method": "r²SCAN", "program": "dft", "energy_above_hull_meV_per_atom": 36, "magnetic_order": "none"}, "notes_on_the_results": {"notes": ["The plasma frequency is 6.15 eV along a, 6.12 along c and 5.47 along b, with a root mean square of 5.92. On their own k-mesh, these sums have 0.56 states per eV and atom at the Fermi level.", "The resistivity times λ is 8.32 × 10⁻¹⁶ Ω m² along a, 8.68 along c and 12.4 along b, with a harmonic mean of 9.49."]}, "run_times": {"this_property": ["r²SCAN single point with band energies, 4 runs (4 atoms, 672 k-points): from 11 s (bands at 501 k-points) to 15 s (bands at 320 k-points) on 4 vCPUs (AMD EPYC), summing to 53 s.", "r²SCAN single point with band energies (4 atoms, 672 k-points, bands at 1,233 k-points): 8 s on 16 vCPUs (AMD EPYC).", "BoltzTraP2, band interpolation and Boltzmann transport, 3 runs (4 atoms, 6 bands): from 10 s (185 irreducible k-points) to 22 s (1,233 irreducible k-points) on 4 vCPUs (AMD EPYC), summing to 44 s.", "Together these used 8.6 vCPU-minutes."]}}